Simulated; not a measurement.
{"formula": "Mg6Pd5Sn", "space_group": "Immm", "property": "orbital make-up of the electronic states", "method": {"name": "r²SCAN, with Löwdin's projections of the states", "program": "our DFT code", "known_error": "In our tests on 61 crystals, our DFT code and VASP agreed within 0.05 eV on a centre and 1 point on a share nine times in ten, but another choice of orbitals often changes a share by 10 to 60% of itself, and typically moves a centre by 0.1 eV, or by 0.3 for an early metal's d and 0.7 for a metal's p."}, "notes": ["Our DFT code projects the states on free atoms' orbitals, made orthogonal by Löwdin's method, and our own script averages over energy, so counts and shares are approximate.", "A shell's centre is the mean energy of the middle 80% of its filled states, over all its element's atoms, and its marks are the means around their 10% and 90% points. Its count includes its share of the bonds, so a formally empty shell has one too.", "Energies are from the Fermi level, and states are counted down to −12 eV, or −17 for Sn 5s and Sn 5p. A shell may have gaps between its marks, so its centre is a mean and needn't be a level. Weight in a distant band can pull a mark far out, and the centre too.", "Densities of states are of both spins, and are converged to about 5%, except beside narrow peaks and in dips. Those at the Fermi level are averaged over about 0.1 eV, so beside a steep edge they take in its tail.", "These states are calculated without spin–orbit coupling, which would split Sn 5p."], "caution": "Some of these results are doubtful; see the notes after them.", "structure": {"cell": {"a": 4.489, "b": 6.624, "c": 13.486}, "sites": [["Mg", "4g", 0, 0.2239, 0], ["Mg", "8l", 0, 0.2638, 0.3256], ["Pd", "2b", 0, 0.5, 0.5], ["Pd", "4i", 0, 0, 0.1686], ["Pd", "4j", 0.5, 0, 0.3412], ["Sn", "2c", 0.5, 0.5, 0]], "relaxed_in": "r²SCAN", "starting_structure": "a calculated one from the Alexandria database"}, "values": {"filled_shells": {"Pd 4d": {"electrons_per_atom": 9.6, "centre_eV": -3.1, "lower_mark_eV": -4.2, "upper_mark_eV": -2.0}, "Sn 5s": {"electrons_per_atom": 1.7, "centre_eV": -7.66, "lower_mark_eV": -9.3, "upper_mark_eV": -1.7}, "Sn 5p": {"electrons_per_atom": 3.8, "centre_eV": -3.19, "lower_mark_eV": -5.7, "upper_mark_eV": -0.6}}, "states_at_the_fermi_level_per_eV_per_atom": 0.32, "mean_states_per_eV_per_atom_in_ranges_from_the_fermi_level": {"−1.5 to 0 eV": 0.35, "−0.3 to 0 eV": 0.34, "0 to 0.3 eV": 0.31, "0 to 1.5 eV": 0.27}, "shares_at_the_fermi_level_percent": {"Pd 4d": 22, "Sn 5p": 16, "Sn 5s": 2, "the rest": 60}, "states_at_the_fermi_level_per_eV_per_atom_of_its_element": {"Pd 4d": 0.17, "Sn 5s": 0.07, "Sn 5p": 0.63}}, "ground_state": {"method": "r²SCAN", "program": "our DFT code", "energy_above_hull_meV_per_atom": 32, "magnetic_order": "none"}, "notes_on_the_results": {"notes": ["Within 1.5 eV of the Fermi level the density of states, per eV and atom and averaged over about 0.1 eV, is highest (0.44) at −0.80 eV. Within 1.5 eV of the Fermi level it is lowest (0.25) at +0.95 eV.", "The rest of the states lies in shells that aren't named, such as most elements' outer s, or in no orbital, as between the atoms. At the Fermi level it is so large that the named shells are a poor description. Most metals' empty p shells aren't projected on, so their neighbours' counts and shares take in part of that weight."]}, "run_times": {"this_property": ["Our DFT code, r²SCAN single point with density of states (12 atoms, 8×8×8 k-mesh, 16×16×16 k-mesh for the density of states): 86 s on 16 vCPUs (Intel Xeon)."]}}